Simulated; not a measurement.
{"formula": "BaBiAsO6", "space_group": "P312", "property": "lattice thermal conductivity", "of": {"temperature_K": 600}, "method": {"name": "the phonons' Boltzmann equation with three-phonon, four-phonon and isotope scattering, and wave-like tunnelling between branches, on forces from r²SCAN", "program": "The DFT code, phono3py 4.13 and FourPhonon 1.3, with our own scripts for the force constants", "known_error": "In our test of r²SCAN near 300 K on 44 crystals that are bonded in three dimensions, it lay typically 13% above single crystals' measured values and 50% above polycrystals', and one in ten was off by a factor of 2."}, "notes": ["Bi and As are ordered here on sites with like surroundings, over which a real sample may mix them at random. The conductivity is the ordered model's. Scattering by disorder is left out, so the disordered alloy's may be several times lower, above all where it mixes unlike masses.", "The conductivity is a mean over directions, for the perfect lattice as it is at 0 K, whether or not that survives to this temperature.", "The force constants were fitted to the forces in 158 randomly displaced supercells, with Born charges found by perturbation theory with r²SCAN.", "The strongest bonds set the cubic forces' share, which says little of a loosely held atom.", "The carriers' medians are weighted by the heat that each mode carries, and that of the free path needn't be the product of the other two. These medians follow whichever modes still carry the heat, so more scattering can raise them.", "Branches are counted from the lowest at each wavevector.", "The phonons' mesh has 1,089 wavevectors, and a listed mode's share of the heat is that of all its equivalent wavevectors together. The modes nearest Γ also stand for the longer waves that the mesh misses, so their shares, and those of the lowest frequencies, depend on the mesh.", "Tunnelling between branches is in the conductivity, and is left out of the shares of the heat and of the medians.", "Wavevectors q are in the reciprocal axes of the conventional cell.", "The vibrations are calculated without spin–orbit coupling, which can shift them with such heavy atoms.", "The remaining notes are on the crystal's structure and ground state.", "The gap in r²SCAN is typically 20 to 30% too narrow, by our tests."], "caution": "Some of these results are doubtful; see the notes after them.", "values": {"conductivity_W_per_m_K": 2.4, "conductivity_by_axis_W_per_m_K": {"a": 2.7, "b": 2.7, "c": 1.7}, "isotopically_pure_conductivity_W_per_m_K": 2.4, "conductivity_in_100_nm_grains_W_per_m_K": 2.0, "conductivity_by_axis_within_one_100_nm_grain_W_per_m_K": {"a": 2.3, "b": 2.3, "c": 1.4}, "frequency_below_which_heat_is_carried_in_100_nm_grains_cm-1": {"50%": 59, "90%": 164}, "percent_of_heat_by_the_lowest_three_branches_in_100_nm_grains": 72, "lattice_thermal_diffusivity_mm2_per_s": 0.97, "isochoric_heat_capacity_MJ_per_m3_K": 2.47, "heat_carriers": {"median_free_path_nm": 11, "median_speed_km_per_s": 2.4, "median_lifetime_ps": 5.4, "percent_of_heat_capacity_that_carries_half_the_heat": 1.5}, "frequency_below_which_heat_is_carried_cm-1": {"50%": 56, "90%": 150}, "percent_of_heat_by_frequency_cm-1": {"0 to 50": 42, "50 to 100": 40, "100 to 150": 8, "150 to 200": 2, "200 to 250": 1, "250 to 300": 2, "300 to 350": 0, "over 350": 5}, "percent_of_heat_by_branch": {"1": 23, "2": 27, "3": 27, "4": 4, "5": 3, "6": 2, "7 to 27": 15}, "modes_that_carry_the_most_heat": [{"branch": 3, "at": "q = (1/11, 0, 0)", "equivalent_wavevectors": 6, "frequency_cm-1": 37, "speed_km_per_s": 5.5, "lifetime_ps": 15, "percent_of_heat": 6.2}, {"branch": 2, "at": "q = (1/11, 0, 1/9)", "equivalent_wavevectors": 12, "frequency_cm-1": 25, "speed_km_per_s": 2.6, "lifetime_ps": 29, "percent_of_heat": 4.8}, {"branch": 3, "at": "q = (1/11, 0, 1/9)", "equivalent_wavevectors": 12, "frequency_cm-1": 43, "speed_km_per_s": 4.9, "lifetime_ps": 6.4, "percent_of_heat": 3.6}, {"branch": 1, "at": "q = (1/11, 0, 1/9)", "equivalent_wavevectors": 12, "frequency_cm-1": 22, "speed_km_per_s": 3.0, "lifetime_ps": 15, "percent_of_heat": 3.1}, {"branch": 3, "at": "q = (0, 0, 1/9)", "equivalent_wavevectors": 2, "frequency_cm-1": 27, "speed_km_per_s": 4.1, "lifetime_ps": 28, "percent_of_heat": 2.3}, {"branch": 3, "at": "q = (1/11, 1/11, 0)", "equivalent_wavevectors": 6, "frequency_cm-1": 63, "speed_km_per_s": 5.0, "lifetime_ps": 8.7, "percent_of_heat": 2.2}, {"branch": 3, "at": "q = (2/11, 0, 1/9)", "equivalent_wavevectors": 12, "frequency_cm-1": 73, "speed_km_per_s": 4.1, "lifetime_ps": 5.4, "percent_of_heat": 1.6}, {"branch": 2, "at": "q = (1/11, 0, 0)", "equivalent_wavevectors": 6, "frequency_cm-1": 20, "speed_km_per_s": 3.0, "lifetime_ps": 13, "percent_of_heat": 1.6}], "heat_capacity_weighted_anharmonic_linewidth_percent_of_frequency": 3.2, "cubic_forces_at_classical_thermal_displacements_percent_of_harmonic": 19, "four_phonon_percent_of_heat_carrying_phonons_scattering": 11, "tunnelling_percent_of_conductivity": 11}, "structure": {"cell": {"a": 5.277, "c": 5.786}, "sites": [["Ba", "1a", 0, 0, 0], ["Bi", "1d", "1/3", "2/3", 0.5], ["As", "1f", "2/3", "1/3", 0.5], ["O", "6l", 0.4003, 0.0355, 0.6898]], "relaxed_in": "r²SCAN", "starting_structure": "a calculated one from the Alexandria database"}, "ground_state": {"method": "r²SCAN", "program": "dft", "energy_above_hull_meV_per_atom": 106, "magnetic_order": "none"}, "notes_on_the_results": {"notes": ["The conductivity would be 12% higher without four-phonon scattering, and unchanged in the relaxation-time approximation.", "Our own correction for the longest sound waves, which phono3py's mesh samples poorly, gives 9% of the conductivity.", "The grains' walls are taken to scatter every phonon. The conductivity in grains includes 0.26 W/(m K) of tunnelling, which was calculated again with the walls' scattering added to the modes' widths. The values by axis within one grain include tunnelling.", "Tunnelling isn't calculated again for the mean values without four-phonon scattering and with one isotope of each element, but is held at 0.26 W/(m K).", "By the fitted force constants, the lowest optical mode at Γ is 91 cm⁻¹, moving the atoms mostly perpendicular to c, with 73% of its kinetic energy on Ba and 15% on Bi; and the lowest mode of the waves that double the cell, at L, is 35 cm⁻¹, moving the atoms mostly perpendicular to c, with 43% of its kinetic energy on Ba, 31% on Bi and 18% on O. Under 40 cm⁻¹ the fit can be off by tens of cm⁻¹, and can hide a weak instability. A mode can be low because its atoms are heavy, so these shares needn't show which atom is held most loosely.", "A separate calculation of its harmonic spectrum, by frozen waves, found no imaginary mode at its own wavevectors."]}, "run_times": {"this_property": ["Drawing of randomly displaced supercells: 2 s on 4 vCPUs (AMD EPYC).", "r²SCAN single point, 146 runs: from 11 s (27 atoms, 9 k-points) to 45 s (45 atoms, 2×2×2 k-mesh) on 4 vCPUs (Intel Xeon), summing to 59 min.", "r²SCAN single point, 16 runs (45 atoms): from 6 s to 19 s (both of those: 12 k-points) on 16 vCPUs, summing to 3.1 min.", "r²SCAN DFPT permittivity and Born charges with their ground state (9 atoms, 5×5×5 k-mesh, further k-points of its own for the field's response): 10 s on 16 vCPUs (Intel Xeon).", "phono3py and FourPhonon, phonon Boltzmann transport with three-phonon scattering and randomly sampled four-phonon processes, after a fit of force constants to given forces (9 atoms, 1,089 three-phonon q-points): 4.3 min on 16 vCPUs (AMD EPYC).", "Together these used 5.9 vCPU-hours."]}}